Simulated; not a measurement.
{"formula": "CuMn2(AsO4)2", "space_group": "P-1", "property": "relaxed structure and formation energy", "method": {"name": "r²SCAN+U (U = 3 eV on Cu and 1.7 eV on Mn)", "program": "dft", "known_error": "On oxides, oxysalts and halides of mono- and divalent Cu in our tests, each left out of the fit of its elements' energies, it missed measured formation enthalpies by 0.02 eV per atom on average. Its competing phases and elements may have used any of our builds. Put on one zero, their energies agreed within 0.13 meV per atom in nine of ten, but about one magnetic run in fifty ended in another state."}, "notes": ["The hull is built from a list of measured and predicted phases of these elements, in the same method. Most of those were relaxed by a learned potential and then loosely by DFT, which in a few left the potential's cell as it was.", "The energies of the metals with a U, and of O₂, F₂ and Cl₂, each have a shift that is fitted to measured formation enthalpies.", "A label such as O1 counts that element's sites, in the structure's order.", "The formation energy is relative to Cu's fitted energy, Mn's fitted energy, black As (not its usual form) and O₂'s fitted energy.", "Our list of phases has no other structure of this formula, so none was compared.", "Its gap is called direct or indirect in the zone of the magnetic cell, which is twice as large as the crystal's primitive cell and folds its bands.", "In our tests on ten oxides and oxychlorides of divalent Cu, the gap in r²SCAN with a U missed measured ones by 0.4 eV on average, and was from 1.0 too narrow to 0.4 too wide.", "r²SCAN+U can choose the wrong magnetic order, or give one to a crystal that really has none.", "Where Cu is beyond divalent, the gap and the moments can be false: r²SCAN with a U gave both to LaCuO₃, whose films are paramagnetic metals (Wang et al., arXiv:2504.07369, 2025)."], "caution": "Some of these results are doubtful; see the notes after them.", "structure": {"cell": {"a": 5.065, "b": 5.497, "c": 6.805, "alpha": 69.7, "beta": 86.51, "gamma": 69.07}, "sites": [["Cu", "1a", 0, 0, 0], ["Mn", "2i", 0.2721, 0.2431, 0.3106], ["As", "2i", 0.3706, 0.3483, 0.7782], ["O", "2i", 0.1569, 0.6762, 0.6589], ["O", "2i", 0.2331, 0.2071, 0.0075], ["O", "2i", 0.3067, 0.6474, 0.1643], ["O", "2i", 0.3997, 0.1522, 0.6283]], "relaxed_in": "r²SCAN+U (U = 3 eV on Cu and 1.7 eV on Mn)", "before_relaxation": {"source": "a calculated one from the Open Quantum Materials Database", "space_group": "P-1", "cell": {"a": 5.117, "b": 5.37, "c": 6.745, "alpha": 68.21, "beta": 85.56, "gamma": 68.64}, "sites": [["Cu", "1a", 0, 0, 0], ["Mn", "2i", 0.2605, 0.2293, 0.3162], ["As", "2i", 0.3718, 0.3635, 0.7756], ["O", "2i", 0.1599, 0.7103, 0.6492], ["O", "2i", 0.2269, 0.2113, 0.0099], ["O", "2i", 0.3038, 0.6386, 0.1618], ["O", "2i", 0.3952, 0.162, 0.6246]]}}, "values": {"formation_energy_eV_per_atom": -1.623, "energy_above_hull_meV_per_atom": 0, "band_gap_eV": 1.27, "gap_is_direct": false, "least_direct_gap_eV": 1.34, "density_g_per_cm3": 4.53, "volume_Å3_per_atom": 12.73, "magnetic_order": "antiferromagnetic", "kind_of_order_is_decided_in_this_method": true, "net_moment_μB_per_formula_unit": 0.0, "dimensions_of_bonding": 3, "is_polar": false, "nearest_neighbours_Å": {"As–O": 1.67, "Cu–O": 1.92, "Mn–O": 2.07}, "neighbours": {"Cu": "4 O (2 at 1.92 and 2 at 1.99 Å) [CuO₄ square]", "Mn": "5 O at 2.07 to 2.17 Å", "As": "4 O (1 at 1.67, 1 at 1.69 and 2 at 1.71 Å) [AsO₄ tetrahedron]", "O1": "1 As at 1.67 Å and 1 Mn at 2.07 Å (As–O–Mn 116°)", "O2 and O3": "1 As at 1.71 Å, 1 Cu at 1.92 to 1.99 Å and 1 Mn at 2.16 to 2.17 Å", "O4": "1 As at 1.69 Å and 2 Mn at 2.13 Å"}, "shortest_distances_of_other_pairs_Å": {"Mn–Mn": 3.26, "Cu–Mn": 3.43}, "lowest_mixture_of_other_formulas": [{"formula": "Mn2As2O7", "space_group": "C2/m", "share_of_atoms": 0.846, "formation_energy_eV_per_atom": -1.753, "structure_is_from": "the Materials Project"}, {"formula": "CuO", "space_group": "C2/c", "share_of_atoms": 0.154, "formation_energy_eV_per_atom": -0.813, "structure_is_from": "the Materials Project"}], "energy_above_that_mixture_meV_per_atom": -14}, "notes_on_the_results": {"notes": ["DFT reaches this structure both by itself and after a learned potential has taken the relaxation's first steps. No distortion of lower symmetry was looked for, except any that an order of spins or orbitals brings, so the crystal may be unstable against one.", "Through its 4 O, Cu shares corners with 4 Mn and 4 As. Through its 5 O, Mn shares an edge with 1 Mn, and corners with 2 Cu and 5 As. Through its 4 O, As shares corners with 2 Cu and 5 Mn.", "Occupations of the d shells' natural orbitals, out of 1 for each spin, with U = 3 eV on Cu and 1.7 eV on Mn: Cu, majority 1.00 × 3, 0.99, 0.98 and minority 1.00 × 3, 0.98, 0.35; Mn, majority 1.00 × 2, 0.99 × 2, 0.98 and minority 0.09, 0.06, 0.04, 0.03, 0.02.", "The electrons with a U may settle in several states, and this is the lowest that a search found in this cell."]}, "run_times": {"relaxation_and_ground_state": ["The learned potential PET-OMat, first guess at the structure, which DFT may not use (13 atoms): 9 s on 4 vCPUs (Intel Xeon).", "r²SCAN+U single point (13 atoms, 60 k-points, spin-polarised): 22 s on 4 vCPUs (AMD EPYC).", "r²SCAN+U single point (13 atoms, 75 k-points, spin-polarised): 10 s on 16 vCPUs (AMD EPYC).", "r²SCAN+U search for the lowest filling of the orbitals, 3 runs (spin-polarised, light settings): from 20 s (26 atoms, 9 k-points) to 29 s (13 atoms, 18 k-points) on 4 vCPUs (AMD EPYC), summing to 77 s.", "r²SCAN+U single point (13 atoms, 60 k-points, spin-polarised): 25 s on 4 vCPUs (AMD EPYC).", "r²SCAN+U single point, 36 runs (spin-polarised): from 7 s (13 atoms, 120 k-points, light settings) to 44 s (26 atoms, 140 k-points) on 16 vCPUs (AMD EPYC), summing to 10 min.", "r²SCAN+U relaxation, 5 runs (spin-polarised): from 15 s (13 atoms, 60 k-points, 6 steps) to 28 s (13 atoms, 120 k-points, 7 steps) on 16 vCPUs (AMD EPYC), summing to 1.9 min.", "r²SCAN+U single point with band energies, 2 runs (26 atoms, 140 k-points, spin-polarised): 47 s (bands at 52 k-points) and 72 s (bands at 135 k-points) on 16 vCPUs (AMD EPYC).", "Together these used 4.0 vCPU-hours."]}}